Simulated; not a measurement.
{"property": "capture of carriers at a defect's level", "host": "diamond", "formula": "C", "space_group": "Fd-3m", "defect": "Mg on a site of C next to O on a site of C", "symbol": "Mg_C–O_C", "level": "(-1/-2)", "series": ["Capture at the levels of Mg_C–O_C in diamond", "Capture at the (-1/-2) level of Mg_C in diamond, alone and with a neighbouring defect", "Capture at the (-1/-2) level of O_C in diamond, alone and with a neighbouring defect"], "method": "Every value is calculated by DFT, and not measured, in our plane-wave PAW DFT code. Each is under its method's name: the screened hybrid HSE06; DD-r²SCAN, which is r²SCAN with a share of 1/ε∞ = 0.173 of unscreened exact exchange; the middle-range hybrid HISS; or plain r²SCAN, whose gap is too narrow. The cell has 216 sites, on r²SCAN's lattice, with a shifted 2×2×2 k-mesh and smooth cutoffs centred on 510 eV (HSE06 and HISS) and 540 eV (DD-r²SCAN and r²SCAN). Each charge's start came from a search of many sites, shapes and spins in r²SCAN and HSE06, on an earlier build. HSE06 relaxed those starts. To find two states that a downhill path joins, one charge's structure is then given the other charge and relaxed. Each method relaxed both states at those spins, and followed each along the line through the minima, with closed shells kept unpolarised. Lower electronic states were searched for at both minima's structures, and not at the other points. The points take a looser SCF tolerance than the default, which moved a test's energy by under 0.2 meV. Where the carrier leaves its orbital on the defect, the difference of the two curves is extended as a straight line. Levels have Kumagai and Oba's correction (Phys. Rev. B 89, 195205), and count from that method's own band edges. Cross-sections follow Alkauskas, Yan and Van de Walle (Phys. Rev. B 90, 075202), on each method's anharmonic curves. All take HSE06's electron–phonon coupling with the bands within 26 meV of the edge, uncorrected for the cell's charge, and a point charge's Sommerfeld factor at HSE06's harmonic mean mass. That analysis is by our own code. There is no spin–orbit coupling, dispersion term, vibrational entropy or narrowing of the gap by vibrations.", "lab_check": {"result": "This kind missed most of the marks that were set before it was compared with measurements. Only its levels passed. The figures are HSE06's, mostly for Si, Ge and GaN, and no gate oxide or silicon nitride was checked.", "levels": "Passed in HSE06 and DD-r²SCAN, and missed in the other two. 55 of 57 were found, and missed by 0.13 eV on average (10% of the gap), and by up to 0.67. DD-r²SCAN's missed by 0.13, HISS's by 0.18 and r²SCAN's by 0.28. Differences within a host missed by 0.14 eV, which is 90% of their mean size, though those over 0.2 eV had the right sign in 93% of pairs. The only three in oxides (Ga₂O₃ and ZnO) were all about 0.4 eV too shallow (34 to 71% of their depth). HSE06's gaps of GaN and AlN are 8% too narrow, and the other hybrids' 5 to 16% too wide. Oxides' gaps may be further off.", "relaxation_energies": "Missed. 20 were too large by 0.17 eV on average (53% of the measured mean), as an offset and not a factor, and the other hybrids' were larger still. In GaN about 0.07 eV of that comes from how the measured ones are defined. Changes within a host were good to 28%, and those over 0.1 eV had the right sign in 96% of pairs. Ten phonon energies were 37% too low, largely as they leave out the ions beyond the cell.", "light": "Missed. All 16 energies were too low, by 0.45 eV on average (17%; DD-r²SCAN's missed by 12% and HISS's by 11%) and by up to 1.3 in ZnO, though changes over 0.2 eV within a host all had the right sign. Ten widths in GaN were within 11% on average, but their order was unreliable.", "cross_sections": "Missed badly. 30 of 44 got a value. The 16 that release under three times their relaxation energy were off by a median factor of 10, and by up to 10⁵. The other 14 were off by a median factor of about 6,000, and by up to 10¹⁰ or more, nearly all too low, as were all 7 at attractive centres.", "barriers": "Missed. The cross-sections' own had a value for only 11, which missed by 0.02 eV on average, or as much as their size. Of the 16 classical barriers on the curves, 8 were under 0.1 eV, and the rest were 0.12 to 2.3 eV. So a high barrier or a small cross-section here doesn't show that the real capture is slow."}, "known_error": "A random sample, of 69 levels of 25 defects, was repeated in HSE06 in a cell about twice as large, at one k-point. In gaps over 2 eV the levels moved by 0.3% of the gap on average, the relaxation energies by 1.5% of their mean and the barriers by 5% of theirs. In narrower gaps those were 1.3%, 7% and 27%, the last mostly in a few cases. Cross-sections typically moved under twofold, but at worst by over 10⁵ (in Ge). By the later, fuller set of those repeats, about one in nine distances between the minima, and one in seven Huang–Rhys factors, moved by 10% or more. Searching 26 crossings in all coordinates changed their barriers by about 20% of their mean, and lowered 5 by over 0.1 eV. In a small cell, VASP's HSE06 repeated 172 sums of the two relaxation energies to 0.3% of their mean in the wider gaps, and to 0.5% in the narrower. In one more it ended in another electronic state, and was 55% higher. A barrier that rests on an extended curve is rough. Searching 61 defects again, with three times the random moves, found a lower state at 7 of their 183 stable charges (4%).", "definitions": "Q is the mass-weighted distance along the straight line from the higher charge's minimum (x = 0) to the lower's (x = 1). A charge's relaxation energy is its energy at the other's structure above its own minimum. Its phonon energy is from the cell's curvature along Q about that minimum, and its Huang–Rhys factor counts the phonons in its relaxation. A barrier on the curves is the least classical energy at which the two states meet, with the carrier at its band's edge. Tunnelling or a crossing off the line can make a real activation energy far lower, and a repulsive centre's field adds to it. Marcus's is (released − λ)²/4λ, for the mean relaxation energy λ, where the two are within twofold. A capture is inverted if it releases more than the final charge's relaxation energy. Light's energies are vertical ones, between the level and that band's edge. They're given where they lie in the gap and both charges keep the carrier on the defect, and don't show that it glows. A width is at half height, for a Gaussian. It takes one vibration along the line for all those in the cell, and so is narrower than they would give wherever soft and stiff ones both take part. A cross-section is for direct capture by many phonons alone, into one final structure, and is the coefficient over √(3kT/m), with the density-of-states mass. It leaves out capture through excited or hydrogen-like states, other vibrations, Auger capture and light, so a real one can be far larger. The carrier is taken to be in its band, though many oxides trap holes by themselves. A host's atom between the sites, with an empty site beside it, has sometimes just swung aside by about 1 Å, with its bonds whole. A small v is a vacancy.", "notes_with_values_in_HSE06_unless_they_name_another_method": ["Some of these results are doubtful; see the notes after them."], "band_gap_eV": {"HSE06": 5.3, "DD-r²SCAN": 5.59, "HISS": 6.02, "r²SCAN": 4.36}, "level_above_valence_band_eV": {"HSE06": 3.95, "DD-r²SCAN": 4.14, "HISS": 4.43, "r²SCAN": 3.45}, "distance_between_the_minima_u½Å": {"HSE06": 1.49, "DD-r²SCAN": 1.52, "HISS": 1.54, "r²SCAN": 1.48}, "longest_move_of_an_atom_Å": {"HSE06": 0.22, "DD-r²SCAN": 0.22, "HISS": 0.23, "r²SCAN": 0.22}, "states": [{"charge": -1, "net_spin_μB": 1, "structure_in_HSE06": "One Mg lies on a 4-fold site of C, with 1 O at 1.75 Å and 10 C at 1.84 to 2.56 Å. One O lies 0.45 Å from a 4-fold site of C, with 2 C at 1.42 Å and 1 Mg at 1.75 Å. Those two atoms are 1.75 Å apart.", "relaxation_energy_eV": {"HSE06": 0.57, "DD-r²SCAN": 0.61, "HISS": 0.66, "r²SCAN": 0.5}, "phonon_energy_meV": {"HSE06": 48, "DD-r²SCAN": 48, "HISS": 50, "r²SCAN": 47}, "Huang_Rhys_factor": {"HSE06": 12.0, "DD-r²SCAN": 13.0, "HISS": 13.0, "r²SCAN": 11.0}}, {"charge": -2, "net_spin_μB": 0, "structure_in_HSE06": "One Mg lies 0.41 Å from a 4-fold site of C, with 1 O at 1.72 Å and 10 C at 1.85 to 2.58 Å. One O lies 0.61 Å from a 4-fold site of C, with 2 C at 1.37 Å and 1 Mg at 1.72 Å. Those two atoms are 1.72 Å apart.", "relaxation_energy_eV": {"HSE06": 0.47, "DD-r²SCAN": 0.5, "HISS": 0.55, "r²SCAN": 0.42}, "phonon_energy_meV": {"HSE06": 47, "DD-r²SCAN": 48, "HISS": 49, "r²SCAN": 46}, "Huang_Rhys_factor": {"HSE06": 10.0, "DD-r²SCAN": 10.0, "HISS": 11.0, "r²SCAN": 9.2}}], "electron_capture": {"reaction": "Mg_C–O_C(-1) + e⁻ → Mg_C–O_C(-2)", "centre": "repulsive", "energy_released_eV": {"HSE06": 1.35, "DD-r²SCAN": 1.45, "HISS": 1.59, "r²SCAN": 0.91}, "barrier_on_the_curves_eV": {"HSE06": "not found, as the level stops moving", "DD-r²SCAN": "not found, as the level stops moving", "HISS": "over 2.5"}, "Marcus's_barrier_eV": {"HSE06": 0.33, "DD-r²SCAN": 0.36, "HISS": 0.4, "r²SCAN": 0.11}, "emitted_light_eV": {"HSE06": 0.88, "DD-r²SCAN": 0.95, "HISS": 1.05, "r²SCAN": 0.48}, "its_width_at_0_K_eV": {"HSE06": 0.28, "DD-r²SCAN": 0.29, "HISS": 0.32, "r²SCAN": 0.26}, "absorbed_light_that_frees_the_carrier_eV": {"HSE06": 1.91, "DD-r²SCAN": 2.05, "HISS": 2.25, "r²SCAN": 1.41}, "direct_multiphonon_cross_section_at_300_K_cm²": {"HISS": "under 1e-24", "r²SCAN": 5.1e-21}, "in_HSE06": {"coupling_eV_per_u½Å": 0.041, "coupling_taken_at": "Mg_C–O_C(-2)", "Sommerfeld_factor_at_300_K": 0.00065}}, "hole_capture": {"reaction": "Mg_C–O_C(-2) + h⁺ → Mg_C–O_C(-1)", "centre": "attractive", "energy_released_eV": {"HSE06": 3.95, "DD-r²SCAN": 4.14, "HISS": 4.43, "r²SCAN": 3.45}, "barrier_rests_on_an_extended_curve_in": "HSE06, DD-r²SCAN, HISS and r²SCAN", "barrier_on_the_curves_eV": {"HSE06": "over 2.5", "DD-r²SCAN": "over 2.5", "HISS": "over 2.5", "r²SCAN": "over 2.5"}, "Marcus's_barrier_eV": {"HSE06": "over 2.5", "DD-r²SCAN": "over 2.5", "HISS": "over 2.5", "r²SCAN": "over 2.5"}, "emitted_light_eV": {"HSE06": 3.39, "DD-r²SCAN": 3.53, "HISS": 3.77, "r²SCAN": 2.95}, "its_width_at_0_K_eV": {"HSE06": 0.36, "DD-r²SCAN": 0.39, "HISS": 0.42, "r²SCAN": 0.28}, "absorbed_light_that_frees_the_carrier_eV": {"HSE06": 4.42, "DD-r²SCAN": 4.64, "HISS": 4.97, "r²SCAN": 3.87}, "doubts_on_the_cross_section": "In HSE06 the capture releases over three times its relaxation energy, where one vibration gives far too little, and other routes usually take over. An attractive centre often captures much faster through its hydrogen-like states.", "direct_multiphonon_cross_section_at_300_K_cm²": {"HSE06": "under 1e-24", "DD-r²SCAN": "under 1e-24", "HISS": "under 1e-24", "r²SCAN": "under 1e-24"}, "in_HSE06": {"coupling_eV_per_u½Å": 0.025, "coupling_taken_at": "Mg_C–O_C(-1)", "Sommerfeld_factor_at_300_K": 32.0}}, "agreement_between_methods": {"the_level_lies": {"in the gap's upper half": "HSE06, DD-r²SCAN, HISS and r²SCAN"}, "the_lower_barrier_on_the_curves_is": {"neither, within 0.05 eV or both too high": "HISS", "the electron's": "r²SCAN"}, "the_electron's_capture_is": {"inverted": "HSE06, DD-r²SCAN, HISS and r²SCAN"}, "the_hole's_capture_is": {"inverted": "HSE06, DD-r²SCAN, HISS and r²SCAN"}, "range_of_λ_among_the_hybrids_as_percent_of_its_mean": 16}, "atoms_in_HSE06": {"orbital_that_takes_the_carrier": "By Löwdin's projections at x = 0.5 and one k-point, which can make like atoms differ, it has 62% on C6 (mostly p) and 7% on O1 (mostly p), and 6% on the half of the atoms that is furthest from the defect.", "bonds_and_near_distances_that_change_most_Å_from_-1_to_-2": ["C6–Mg1 2.547 → 2.235", "C5–Mg1 1.893 → 2.015", "C8–Mg1 2.513 → 2.408", "C7–Mg1 2.513 → 2.408", "C1–O1 1.419 → 1.369", "C2–O1 1.419 → 1.369"], "columns": "atom | place at x = 0, in Å from the defect's middle | move to x = 1, in Å | moments at x = 0 and 1, in μB", "nearest_atoms": ["Mg1 | -0.41 0.66 -0.41 | 0.15 0.03 0.15 | 0.02 0.00", "O1 | 0.41 -0.66 0.41 | -0.08 -0.16 -0.08 | 0.10 0.00", "C1 | 1.25 -1.25 -0.56 | -0.01 -0.05 -0.01 | 0.01 0.00", "C2 | -0.56 -1.25 1.25 | -0.01 -0.05 -0.01 | 0.01 0.00", "C3 | -1.58 1.73 0.51 | 0.00 0.00 -0.01 | 0.01 0.00", "C4 | 0.51 1.73 -1.58 | -0.01 0.00 0.00 | 0.01 0.00", "C5 | -1.54 -0.35 -1.54 | 0.05 0.04 0.05 | 0.00 0.00", "C6 | 1.38 0.88 1.38 | -0.07 -0.01 -0.07 | 0.52 0.00", "C7 | 1.28 2.51 -0.57 | 0.00 0.01 -0.01 | 0.01 0.00", "C8 | -0.57 2.51 1.28 | -0.01 0.01 0.00 | 0.01 0.00"]}, "curves_in_HSE06": {"columns": "x | Q in u½Å | the cell's energy in eV above its own minimum, of Mg_C–O_C(-1) | of Mg_C–O_C(-2). Brackets mark a point that the curve leaves out, as one charge's electrons are changing their state there or before it, and a dash one that wasn't obtained.", "points": ["-1.87 | -2.80 | 2.606 | 3.675", "-1.41 | -2.10 | 1.414 | 2.513", "-0.95 | -1.42 | 0.620 | 1.645", "-0.49 | -0.73 | 0.153 | 0.975", "0.00 | 0.00 | 0.000 | 0.467", "0.25 | 0.37 | 0.037 | 0.275", "0.50 | 0.75 | 0.146 | 0.129", "0.75 | 1.12 | 0.324 | 0.034", "1.00 | 1.49 | 0.566 | 0.000", "1.52 | 2.26 | (0.977) | 0.181", "1.91 | 2.86 | – | 0.647", "2.28 | 3.41 | – | 1.448", "2.63 | 3.93 | – | 2.655"]}, "host_crystal": {"primitive_cell_Å": ["0.0000 1.7799 -1.7799", "-1.7799 -1.7799 0.0000", "0.0000 1.7799 1.7799"], "supercell_matrix": [[-3, 0, 3], [-3, 0, -3], [-3, -6, -3]], "nearest_image_Å": 10.7, "means_over_directions_in_r²SCAN": {"optical_permittivity": 5.78, "static_permittivity": 5.78}, "masses_of_one_band_and_valley_in_HSE06": {"electron": {"density_of_states": 0.48, "harmonic_mean": 0.37}, "hole": {"density_of_states": 0.61, "harmonic_mean": 0.33}}}, "notes_on_the_results": {"notes_with_values_in_HSE06_unless_they_name_another_method": ["In HSE06 and DD-r²SCAN the level stops moving along the line before it reaches the conduction band. An excited state, which an extended curve may follow, or other motions could still take it there, so this doesn't show that electrons are captured slowly.", "In HISS the bound on the electron's barrier holds only on this straight line. Two parabolas with the mean relaxation energy would cross at under half that height, so a bent path may be far lower."]}, "run_times": ["HSE06 relaxation and search for lower electronic states in our DFT code, 3 runs (216 atoms): 30 to 36 s each on one H100.", "HSE06 in our DFT code: both charges' relaxations, the points of both curves, and the searches for lower electronic states (216 atoms): 239 s on one H100.", "HSE06 relaxation of the perfect supercell, and band edges in the primitive cell, in our DFT code (216 atoms): 13 s on one H100.", "HSE06 electron–phonon couplings with the band edges in our DFT code (216 atoms): 150 s on one H100.", "DD-r²SCAN in our DFT code: both charges' relaxations, the points of both curves, and the searches for lower electronic states (216 atoms): 284 s on one H100.", "DD-r²SCAN relaxation of the perfect supercell, and band edges in the primitive cell, in our DFT code (216 atoms): 15 s on one H100.", "HISS in our DFT code: both charges' relaxations, the points of both curves, and the searches for lower electronic states (216 atoms): 271 s on one H100.", "HISS relaxation of the perfect supercell, and band edges in the primitive cell, in our DFT code (216 atoms): 24 s on one H100.", "r²SCAN in our DFT code: both charges' relaxations, the points of both curves, and the searches for lower electronic states (216 atoms): 1,503 s on 32 vCPUs (AMD EPYC 9755).", "r²SCAN relaxation of the perfect supercell, and band edges in the primitive cell, in our DFT code (216 atoms): 38 s on 32 vCPUs (Intel Xeon)."]}